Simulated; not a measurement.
{"formula": "SnSi(PO4)2", "space_group": "C2/m", "property": "dielectric response", "method": {"name": "r²SCAN perturbation theory, at 0 K", "program": "dft", "known_error": "In our tests against measurements, in r²SCAN, electronic permittivities of main-group and closed-shell compounds were typically 4% too high (65 crystals)."}, "notes": ["The indices and the reflectance, at normal incidence, hold well below the gap and above the vibrations, and the polarisability is by Clausius and Mossotti's relation. A single permittivity is a mean over directions, and the single index and the reflectance follow from the mean electronic permittivity. The principal indices are listed lowest first, and the birefringence is their spread.", "Tensors have x along a and y in the plane of a and b, and a Born tensor is that of the atom at its site's listed position, with a row for each direction of the field. An element's sites are numbered in the structure's order.", "The listed frequencies are harmonic, at Γ and transverse, with each degenerate set given once, and a negative one is imaginary. Stability away from Γ wasn't calculated.", "The values leave out spin–orbit coupling.", "The remaining notes are on the crystal's structure and ground state.", "The gap in r²SCAN is typically 20 to 30% too narrow, by our tests."], "caution": "Some of these results are doubtful; see the notes after them.", "values": {"static_permittivity": null, "electronic_permittivity": 3.33, "ionic_permittivity": null, "refractive_index": 1.82, "principal_refractive_indices": [1.807, 1.82, 1.845], "birefringence": 0.037, "reflectance_below_the_gap": 0.085, "electronic_polarisability_Å3_per_formula_unit": 14.6, "static_permittivity_tensor": null, "electronic_permittivity_tensor": [[3.27, 0, -0.02], [0, 3.31, 0], [-0.02, 0, 3.4]], "born_charges_e": [{"site": "Sn", "mean": 3.63, "tensor": [[3.66, 0, -0.19], [0, 3.28, 0], [-0.53, 0, 3.95]]}, {"site": "Si", "mean": 4.42, "tensor": [[4.39, 0, -0.6], [0, 4.09, 0], [0.54, 0, 4.8]]}, {"site": "P", "mean": 3.75, "tensor": [[3.47, 0, 0.02], [0, 4.06, 0], [0.15, 0, 3.71]]}, {"site": "O1", "mean": -1.81, "tensor": [[-2.44, 0, -0.77], [0, -1.14, 0], [-0.9, 0, -1.84]]}, {"site": "O2", "mean": -1.91, "tensor": [[-2.18, 0, 0.55], [0, -1.58, 0], [0.53, 0, -1.97]]}, {"site": "O3", "mean": -2.03, "tensor": [[-1.44, -0.79, 0.29], [-0.8, -2.51, 0.16], [0.11, 0.18, -2.14]]}], "infrared_active_frequencies_cm-1": [-86, -46, 87, 195, 214, 297, 418, 427, 465, 490, 541, 593, 619, 716, 979, 1020, 1068, 1147], "permittivity_that_each_adds": null, "other_optical_frequencies_cm-1": [102, 202, 217, 244, 289, 412, 486, 511, 552, 578, 673, 948, 1009, 1071, 1210], "highest_polar_longitudinal_frequency_cm-1": 1248}, "structure": {"cell": {"a": 7.768, "b": 4.988, "c": 7.259, "beta": 93.33}, "sites": [["Sn", "2a", 0, 0, 0], ["Si", "2c", 0, 0, 0.5], ["P", "4i", 0.3625, 0, 0.7018], ["O", "4i", 0.2191, 0, 0.5504], ["O", "4i", 0.3076, 0, 0.8981], ["O", "8j", 0.0237, 0.2477, 0.3245]], "relaxed_in": "r²SCAN", "starting_structure": "a calculated one from the Alexandria database"}, "ground_state": {"method": "r²SCAN", "program": "dft", "energy_above_hull_meV_per_atom": 48, "magnetic_order": "none"}, "notes_on_the_results": {"notes": ["The static permittivity is too unsure to count as a result. A vibration at Γ is imaginary, at 86i cm⁻¹, so in r²SCAN the crystal would distort, unless zero-point motion or heat holds it. The ions' response holds only at a minimum. Moving the atoms along the vibration at 86i cm⁻¹ would lower the space group to Cm. From the electrons and the real vibrations alone, the static permittivity would be 7.39 along b, and from 6.72 to 24.4 in the plane of a and c, with a mean of 12.9. That leaves out a polar vibration that came out imaginary or at zero, so a real crystal's value may be far higher for a field along that vibration's dipole.", "The lowest optical vibration's kinetic energy is 61% Sn and 28% O, and the highest one's 62% O and 38% P.", "By site, the lowest vibration's kinetic energy is 61% Sn, 15% O2 and 11% O3.", "The structure's symmetry forbids piezoelectricity."]}, "run_times": {"this_property": ["r²SCAN DFPT Γ-point phonons, permittivity and Born charges with their ground state (12 atoms, 75 k-points, further k-points of its own for the field's response): 15 s on 16 vCPUs (Intel Xeon)."]}}